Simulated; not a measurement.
{"formula": "Sc12Fe6Sn", "space_group": "Im-3", "property": "magnetocrystalline anisotropy and orbital moments", "method": {"name": "r²SCAN with spin–orbit coupling, by second variation with a local stand-in for r²SCAN's exchange–correlation kernel in the spins' response", "program": "dft", "known_error": "We haven't tested its orbital moments against measurements."}, "notes": ["Orbital moments are means over a site's atoms, within atomic spheres, in second variation, and positive where parallel to the atom's spin.", "The finest k-mesh has 125 points, with 204 empty bands and a smearing of 0.1 eV.", "The remaining notes are on the crystal's structure and ground state.", "r²SCAN puts the magnetic metals Cr, Fe and Co too low in energy beside many of their compounds, so one that has been made can seem unstable, most of all where that element is among its competing phases.", "r²SCAN can give a metal moments that are too large, or that the real one lacks, and can choose the wrong order."], "values": {"anisotropy_constant_MJ_per_m3": null, "spin_magnetisation_T": 0.24, "orbital_moments_μB": {"spins along a": {"Fe": 0.037}}}, "structure": {"cell": {"a": 9.097}, "sites": [["Sc", "24g", 0, 0.1957, 0.2933], ["Fe", "12e", 0.1173, 0, 0.5], ["Sn", "2a", 0, 0, 0]], "relaxed_in": "r²SCAN", "starting_structure": "a calculated one from the Alexandria database"}, "ground_state": {"method": "r²SCAN", "program": "dft", "energy_above_hull_meV_per_atom": 95, "magnetic_order": "ferromagnetic"}, "notes_on_the_results": {"notes": ["Spin–orbit coupling is added to the collinear state by second variation. In r²SCAN the spin moments within atomic spheres are Sc −0.19, Fe 2.04, Sn 0.04 μB.", "The crystal and its order are cubic, so to second order in the coupling no direction is favoured. The fourth-order constant that is left isn't calculated. In a metal it is usually some hundredths of a MJ/m³, but can be much more where an atom has a large orbital moment."]}, "run_times": {"this_property": ["r²SCAN single point with force-theorem magnetic anisotropy (19 atoms, 5×5×5 k-mesh, spin-polarised): 76 s on 16 vCPUs (Intel Xeon)."]}}